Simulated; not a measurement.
{"material": "amorphous Nb₂Ti₂O₉ on InGaAs₂", "family": "amorphous insulators on silicon, germanium and other cubic channels", "design": {"channel": "InGaAs2", "host": "Ti", "guest": "Nb", "share": 0.5, "nitrogen": 0}, "what": "one cell of amorphous Nb₂Ti₂O₉", "formula": "Nb16Ti16O72", "method": "Quenched from the melt with the learned potential PET-MAD, which also gave the vibrations, and relaxed with its cell in r²SCAN (our DFT code). The gap with vibrations is from one snapshot, so its difference from the gap at rest is noisy. A gap is at Γ. It passes over one filled level for every 20 anions, and up to as many empty ones that are spread over fewer than ten atoms. The optical permittivity is from r²SCAN in VASP.", "check_against_measurements": {"summary": "This method failed its check, against internal photoemission from one group on 12 channels and photoemission from seven groups on silicon. Between channels, a change in the insulator's conduction edge over the channel's valence edge was 0.68 eV off (root mean square), where 0.5 was allowed and predicting no change gives 0.70. A change of insulator was 0.69 eV off for electrons, against 0.64, and 0.87 for holes, against 0.92. Without silica, both were about twice as far off as predicting no change. Against internal photoemission, the conduction edges of insulators other than silica lay 0.5 eV too low on silicon, on average, and 0.5 eV too high on germanium. Barriers for holes were 0.7 eV too high on average, and Al₂O₃'s and HfO₂'s on silicon 0.9 to 2.3 eV too high. Nine of the alloy channels weren't compared, SiGe among them. The channel's gap, which the barrier for electrons subtracts, is unchecked, as are the density, the permittivity and the bonds.", "properties": {}}, "caveats": ["By our own rule, a cell is partly crystallised if its cations' strongest Bragg peak is over half a perfect crystal's. Glassy ones have 0.15 to 0.4 of it, and some lie between.", "The hybrid's gaps of these glasses can miss those of real films by about 2 eV either way. Silica's is 9.9 eV against a measured 8.9 (Afanas'ev and Stesmans, 2000)."], "quench_ps": 14.4, "partly_crystallised": false, "density_g_cm3": 3.366, "optical_permittivity_zz": 4.161, "gap_ev": {"r2scan": 3.331, "hse06": 4.396, "dielectric_dependent_pbe0": 5.071, "dielectric_dependent_pbe0_with_vibrations": 5.019}, "cations": {"Nb": {"anions_around": 5.562, "median_bond_angstrom": 1.948}, "Ti": {"anions_around": 5.312, "median_bond_angstrom": 1.901}}, "largest_force_left_ev_angstrom": 0.029, "structure_from_learned_potential": {"lattice_angstrom": [[11.881, 0.0, 0.0], [0.0, 11.881, 0.0], [0.0, 0.0, 11.881]], "sites_fractional": [["O", 0.0193, 0.9853, 0.0033], ["Nb", 0.2046, 0.3188, 0.8706], ["Ti", 0.3696, 0.2035, 0.2103], ["O", 0.4007, 0.0151, 0.8896], ["Nb", 0.1038, 0.7008, 0.2087], ["O", 0.9581, 0.6066, 0.7255], ["O", 0.787, 0.6316, 0.2119], ["Nb", 0.0001, 0.089, 0.887], ["O", 0.3533, 0.7681, 0.5332], ["O", 0.9692, 0.4302, 0.8651], ["Ti", 0.9857, 0.4721, 0.4241], ["O", 0.0297, 0.1802, 0.7021], ["O", 0.0645, 0.5636, 0.5435], ["O", 0.9429, 0.7949, 0.4578], ["O", 0.1478, 0.4239, 0.7551], ["Ti", 0.8469, 0.7236, 0.3145], ["O", 0.2603, 0.9723, 0.6541], ["O", 0.8708, 0.0383, 0.8074], ["Ti", 0.1793, 0.1102, 0.6816], ["O", 0.9105, 0.8473, 0.7075], ["O", 0.2836, 0.343, 0.1936], ["Nb", 0.8162, 0.9694, 0.6418], ["O", 0.2237, 0.1466, 0.2697], ["O", 0.5236, 0.1282, 0.5458], ["O", 0.87, 0.8201, 0.9602], ["O", 0.7442, 0.4321, 0.9456], ["O", 0.9669, 0.7573, 0.1683], ["O", 0.0609, 0.9547, 0.3403], ["O", 0.1651, 0.7292, 0.357], ["O", 0.9066, 0.4761, 0.0895], ["Ti", 0.1696, 0.8627, 0.7469], ["Ti", 0.5971, 0.1903, 0.6626], ["Ti", 0.7324, 0.0878, 0.9154], ["O", 0.7131, 0.2273, 0.8122], ["O", 0.2834, 0.9763, 0.433], ["O", 0.6381, 0.4591, 0.1618], ["O", 0.0282, 0.3587, 0.5538], ["Ti", 0.0172, 0.8264, 0.0095], ["O", 0.2929, 0.8083, 0.8124], ["Nb", 0.0703, 0.7157, 0.4876], ["O", 0.5266, 0.7914, 0.9121], ["O", 0.4358, 0.116, 0.3231], ["O", 0.1606, 0.7858, 0.094], ["O", 0.6802, 0.6462, 0.0106], ["O", 0.4909, 0.197, 0.7706], ["Ti", 0.7476, 0.9745, 0.1855], ["Nb", 0.6806, 0.8013, 0.951], ["O", 0.7097, 0.8452, 0.6221], ["O", 0.4746, 0.901, 0.6883], ["Ti", 0.9885, 0.2009, 0.5529], ["Nb", 0.4457, 0.1619, 0.9221], ["O", 0.0687, 0.8129, 0.8605], ["Ti", 0.915, 0.9964, 0.3841], ["Ti", 0.4301, 0.877, 0.8281], ["O", 0.8547, 0.0846, 0.268], ["Nb", 0.3862, 0.9068, 0.5479], ["O", 0.0301, 0.2725, 0.1759], ["O", 0.7682, 0.9716, 0.4688], ["Ti", 0.6711, 0.8522, 0.4784], ["O", 0.9939, 0.6491, 0.9516], ["O", 0.8415, 0.8818, 0.2814], ["O", 0.8948, 0.2125, 0.9343], ["O", 0.1469, 0.4077, 0.0052], ["O", 0.8387, 0.2309, 0.5345], ["Ti", 0.5588, 0.0831, 0.395], ["Nb", 0.7487, 0.5335, 0.0889], ["O", 0.778, 0.0595, 0.0537], ["O", 0.7548, 0.7165, 0.8193], ["Nb", 0.6438, 0.3252, 0.2646], ["O", 0.6795, 0.9505, 0.8793], ["O", 0.643, 0.3326, 0.6093], ["Ti", 0.9089, 0.2361, 0.2641], ["Nb", 0.82, 0.3332, 0.8564], ["O", 0.0011, 0.1552, 0.3892], ["Nb", 0.1405, 0.3881, 0.1844], ["Nb", 0.1657, 0.0664, 0.3845], ["Nb", 0.9072, 0.7322, 0.8125], ["O", 0.9736, 0.6142, 0.3489], ["O", 0.7767, 0.2759, 0.1902], ["O", 0.3506, 0.3079, 0.9207], ["O", 0.6525, 0.2073, 0.376], ["Nb", 0.7597, 0.3682, 0.5094], ["O", 0.6886, 0.8573, 0.0963], ["O", 0.3769, 0.1469, 0.0756], ["Ti", 0.0156, 0.5073, 0.9925], ["O", 0.669, 0.4245, 0.3887], ["O", 0.6338, 0.0049, 0.2724], ["O", 0.1259, 0.7855, 0.6174], ["O", 0.8531, 0.4933, 0.5253], ["Nb", 0.0038, 0.458, 0.6889], ["O", 0.1567, 0.1465, 0.5295], ["O", 0.1189, 0.199, 0.9226], ["O", 0.113, 0.0098, 0.7925], ["O", 0.9424, 0.0284, 0.5527], ["O", 0.5892, 0.1499, 0.9714], ["O", 0.1085, 0.4269, 0.3336], ["O", 0.1165, 0.5541, 0.1476], ["O", 0.5287, 0.9196, 0.4573], ["O", 0.7235, 0.7297, 0.4053], ["O", 0.5014, 0.2912, 0.2157], ["O", 0.859, 0.3802, 0.7045], ["O", 0.2569, 0.2148, 0.7482], ["O", 0.8914, 0.3582, 0.3629], ["O", 0.7042, 0.0724, 0.6676]]}, "structure_after_r2scan": {"lattice_angstrom": [[12.059, 0.327, 0.005], [0.327, 12.134, 0.042], [0.005, 0.042, 11.487]], "sites_fractional": [["O", 0.0204, 0.9823, 0.012], ["Nb", 0.1969, 0.3026, 0.8659], ["Ti", 0.375, 0.2118, 0.2071], ["O", 0.3923, 0.0167, 0.8678], ["Nb", 0.1038, 0.6825, 0.2111], ["O", 0.9607, 0.6119, 0.7186], ["O", 0.7909, 0.6364, 0.2208], ["Nb", 0.0038, 0.09, 0.8932], ["O", 0.3635, 0.7662, 0.5042], ["O", 0.9509, 0.4439, 0.8635], ["Ti", 0.9841, 0.4696, 0.4216], ["O", 0.0336, 0.1737, 0.7093], ["O", 0.067, 0.5477, 0.5436], ["O", 0.9475, 0.7867, 0.4599], ["O", 0.1301, 0.4072, 0.752], ["Ti", 0.8535, 0.7328, 0.3145], ["O", 0.2556, 0.9568, 0.6453], ["O", 0.8787, 0.0447, 0.8088], ["Ti", 0.1793, 0.0963, 0.6829], ["O", 0.9142, 0.8536, 0.7082], ["O", 0.2853, 0.3458, 0.1862], ["Nb", 0.8176, 0.9751, 0.6479], ["O", 0.2193, 0.1588, 0.261], ["O", 0.5412, 0.1395, 0.5491], ["O", 0.8757, 0.8207, 0.9651], ["O", 0.7397, 0.4291, 0.963], ["O", 0.9697, 0.7564, 0.1754], ["O", 0.0589, 0.9635, 0.3344], ["O", 0.1655, 0.7128, 0.361], ["O", 0.9037, 0.4817, 0.0969], ["Ti", 0.1728, 0.8541, 0.7499], ["Ti", 0.6049, 0.2047, 0.6695], ["Ti", 0.7246, 0.0803, 0.8987], ["O", 0.715, 0.2335, 0.8267], ["O", 0.2829, 0.9793, 0.417], ["O", 0.6296, 0.4782, 0.1788], ["O", 0.0197, 0.3491, 0.5546], ["Ti", 0.0185, 0.8281, 0.0169], ["O", 0.2964, 0.8037, 0.8209], ["Nb", 0.0711, 0.7005, 0.4939], ["O", 0.5324, 0.8024, 0.9165], ["O", 0.4307, 0.1331, 0.3343], ["O", 0.1596, 0.7669, 0.0963], ["O", 0.6862, 0.6505, 0.0138], ["O", 0.4899, 0.2173, 0.7688], ["Ti", 0.7498, 0.9836, 0.1803], ["Nb", 0.6861, 0.8035, 0.9505], ["O", 0.7131, 0.8577, 0.6291], ["O", 0.47, 0.8828, 0.6782], ["Ti", 0.9875, 0.199, 0.5542], ["Nb", 0.4367, 0.155, 0.9108], ["O", 0.0713, 0.8083, 0.8638], ["Ti", 0.9144, 0.0048, 0.3804], ["Ti", 0.4278, 0.8732, 0.8245], ["O", 0.85, 0.0945, 0.2642], ["Nb", 0.3839, 0.9006, 0.5322], ["O", 0.0218, 0.2687, 0.1729], ["O", 0.7639, 0.9843, 0.4727], ["Ti", 0.6728, 0.8681, 0.4817], ["O", 0.9968, 0.6472, 0.952], ["O", 0.8457, 0.8935, 0.2812], ["O", 0.9151, 0.225, 0.9361], ["O", 0.1299, 0.3909, 0.0009], ["O", 0.8349, 0.2307, 0.536], ["Ti", 0.5605, 0.0931, 0.3955], ["Nb", 0.7445, 0.5375, 0.1019], ["O", 0.7797, 0.0644, 0.0407], ["O", 0.7659, 0.7178, 0.8201], ["Nb", 0.638, 0.3324, 0.2635], ["O", 0.694, 0.9389, 0.8647], ["O", 0.6471, 0.3417, 0.6183], ["Ti", 0.9034, 0.2422, 0.2624], ["Nb", 0.819, 0.3353, 0.8679], ["O", 0.9976, 0.1602, 0.3867], ["Nb", 0.1374, 0.3728, 0.182], ["Nb", 0.1629, 0.071, 0.3724], ["Nb", 0.9151, 0.7345, 0.8135], ["O", 0.9782, 0.6097, 0.3459], ["O", 0.7714, 0.2915, 0.1855], ["O", 0.3382, 0.303, 0.9199], ["O", 0.6496, 0.2095, 0.3656], ["Nb", 0.7674, 0.374, 0.522], ["O", 0.6962, 0.8634, 0.098], ["O", 0.3833, 0.1431, 0.0737], ["Ti", 0.0098, 0.507, 0.996], ["O", 0.6706, 0.4199, 0.3996], ["O", 0.6341, 0.0144, 0.2668], ["O", 0.1328, 0.7683, 0.6219], ["O", 0.8604, 0.4983, 0.5344], ["Nb", 0.9888, 0.4581, 0.6878], ["O", 0.1518, 0.1378, 0.5271], ["O", 0.1304, 0.1803, 0.9297], ["O", 0.116, 1.0, 0.7962], ["O", 0.9394, 0.0315, 0.5519], ["O", 0.5787, 0.1223, 0.9566], ["O", 0.1062, 0.4131, 0.3347], ["O", 0.1139, 0.5378, 0.1458], ["O", 0.5279, 0.9325, 0.4545], ["O", 0.7296, 0.7494, 0.4054], ["O", 0.5028, 0.2951, 0.201], ["O", 0.8495, 0.3778, 0.7051], ["O", 0.2609, 0.1953, 0.7468], ["O", 0.8875, 0.364, 0.364], ["O", 0.7036, 0.0772, 0.6915]]}, "run_times": ["r²SCAN and HSE06 on the channel's crystal in our DFT code (8 atoms): 279 s on 16 vCPUs (AMD EPYC).", "melt, quench and vibrations of the glass with PET-MAD, 6 runs (104 atoms): 1,582 to 1,771 s each on 4 vCPUs (AMD EPYC).", "r²SCAN relaxation of the glass in our DFT code, 6 runs (104 atoms): 267 to 966 s each on 16 vCPUs (AMD EPYC, Intel Xeon).", "levels of the glass in our DFT code, once with HSE06 and twice with dielectric-dependent PBE0, 6 runs (104 atoms): 393 to 732 s each on 16 vCPUs (AMD EPYC, Intel Xeon).", "melt and quench of the insulator on the channel with PET-MAD, 10 runs (243 atoms): 1,373 to 2,457 s each on 16 vCPUs (AMD EPYC).", "r²SCAN relaxation of the stack in our DFT code, 10 runs (243 atoms): 289 to 676 s each on 16 vCPUs (AMD EPYC, Intel Xeon)."]}